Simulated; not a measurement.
{"material": "amorphous Al₅₉Sr₃₁Si₁₀ oxide", "nominal_atomic_percent": {"Al": 24.63, "O": 58.25, "Si": 4.18, "Sr": 12.94}, "how_its_cells_were_made": "The learned potential PET-MAD-S 1.6 cooled 6 melts of about 97 atoms (starting temperature 3600 to 4000 K) at 79 to 87 K/ps, with its pressure corrected to DFT's, to 45% of their starting temperature, and then to 300 K in a few ps. VASP, in r²SCAN+rVV10 without spin, then relaxed each glass's atoms and volume at 0 K. Springs kept the hot anions from pairing. So fast a quench leaves more disorder than a real glass has, and the composition may really crystallise or unmix.", "cell": "Number 5 of 6. One cell's values scatter about the glass's.", "atoms_in_the_cell": {"Al": 24, "O": 56, "Si": 4, "Sr": 12}, "structure": {"method": "A learned potential's quench, last relaxed in r²SCAN+rVV10 by our DFT code.", "cubic_cell_side_angstrom": 10.929, "positions_angstrom": {"Al": [[1.44, 10.52, 6.53], [4.38, 10.9, 5.27], [7.22, 10.01, 1.4], [8.22, 8.34, 10.28], [2.67, 4.49, 0.37], [5.54, 4.41, 1.85], [7.36, 1.39, 9.9], [5.86, 9.37, 7.9], [2.79, 9.91, 9.21], [1.18, 2.42, 1.43], [10.41, 4.24, 3.6], [1.55, 1.85, 7.77], [10.38, 1.7, 9.75], [3.19, 4.4, 8.07], [0.31, 8.38, 10.44], [8.88, 10.19, 8.46], [6.11, 7.19, 5.34], [4.58, 4.86, 4.69], [3.13, 6.43, 2.9], [1.44, 10.8, 0.82], [5.94, 2.25, 4.17], [7.69, 4.36, 5.2], [5.05, 8.95, 2.96], [1.78, 5.18, 5.33]], "O": [[7.1, 4.37, 9.89], [8.7, 4.06, 3.8], [6.21, 8.01, 6.85], [4.97, 4.47, 8.39], [4.46, 1.69, 4.98], [6.96, 5.4, 1.42], [3.05, 4.13, 4.77], [7.64, 0.72, 8.29], [4.78, 4.37, 0.2], [8.14, 8.57, 1.03], [9.74, 8.93, 9.65], [2.14, 0.13, 8.09], [7.46, 6.11, 5.22], [2.02, 6.6, 4.28], [5.97, 3.86, 4.98], [9.79, 8.28, 4.65], [2.77, 10.2, 5.43], [0.71, 8.96, 6.36], [7.35, 1.64, 4.98], [5.44, 10.59, 6.65], [0.05, 6.66, 10.84], [2.55, 4.89, 9.59], [1.82, 0.71, 2.3], [5.04, 10.49, 3.73], [0.3, 2.79, 8.6], [4.61, 6.35, 5.55], [5.75, 2.26, 9.71], [6.28, 8.11, 3.88], [0.8, 4.15, 0.52], [0.54, 1.29, 0.17], [3.53, 8.13, 2.72], [3.0, 2.76, 7.56], [2.85, 2.96, 1.26], [7.29, 9.2, 9.03], [9.28, 4.78, 0.42], [2.93, 10.55, 10.83], [0.31, 4.3, 5.12], [4.3, 9.11, 8.73], [7.94, 6.65, 10.08], [4.64, 5.39, 2.99], [2.68, 6.0, 1.28], [0.8, 1.2, 6.23], [1.76, 8.48, 9.41], [10.61, 5.67, 2.48], [9.96, 7.0, 7.14], [2.21, 5.5, 7.03], [10.21, 0.4, 8.62], [6.93, 0.45, 0.34], [8.03, 10.73, 2.74], [8.85, 2.15, 10.43], [9.09, 9.57, 6.81], [8.07, 3.9, 6.84], [5.91, 2.78, 2.46], [0.7, 9.24, 1.0], [0.05, 2.8, 2.75], [5.55, 9.34, 1.34]], "Si": [[10.74, 5.38, 0.89], [7.82, 5.33, 0.05], [5.56, 3.87, 9.78], [10.08, 8.35, 6.26]], "Sr": [[4.55, 0.97, 1.19], [9.35, 1.93, 6.67], [2.06, 2.06, 4.33], [3.08, 7.77, 6.77], [3.78, 7.94, 0.18], [7.7, 6.13, 7.7], [8.42, 7.01, 3.05], [1.1, 8.85, 3.54], [7.53, 10.14, 4.91], [0.27, 5.33, 8.59], [5.78, 2.15, 7.13], [8.53, 2.0, 2.08]]}}, "density": {"method": "The volume that VASP's r²SCAN+rVV10 gave after the learned potential's quench.", "known_error": "It was 4% from the measured density (root mean square) in 45 oxide glasses and dense films.", "g_per_cm3": 3.44}, "thermal_conductivity": {"method": "Calculated by the harmonic theory of Allen and Feldman, in r²SCAN+rVV10 without spin, by our plane-wave PAW DFT code. That relaxed the cell's atoms again at its volume, to 0.003 eV/Å, and found its force constants by perturbation theory, at 500 eV and Γ. They were interpolated to 4×4×4 wavevectors, with the long-ranged forces of the Born charges. A mode's diffusivity sums its couplings to the others by the heat flux, and we gave that sum's delta function a Gaussian's standard deviation of 1.3 meV, which is four spacings of the lower half of the modes. The modes have Bose–Einstein statistics, and the structure is frozen at every temperature. Anharmonicity, the long free paths of sound waves, any electrons' heat and a film's interfaces are left out.", "known_error": "It usually reads low, and it failed its check on films. For about 55 bulk oxide glasses at room temperature, it gave a median 0.8 of the measured value, and 0.65 to 1.1 for eight in ten. About a quarter of those were measured as diffusivities, which we multiplied by our own heat capacities. For 19 oxide and nitride films the median was 0.8 too, but that range was 0.5 to 1.6, and it predicted the changes between one laboratory's films no better than assuming none. In–Zn and In–Ga–Zn oxides read 0.45 to 0.75, and no oxide of Hf or Zr could be checked. Other temperatures are nearly unchecked, and the cold values can be much lower still, as Si₃N₄'s was at 100 K.", "at_300_k_w_per_m_k": 0.84, "along_x_y_and_z_at_300_k_w_per_m_k": [0.869, 0.818, 0.834], "by_temperature_w_per_m_k": {"100 K": 0.422, "150 K": 0.587, "200 K": 0.701, "250 K": 0.782, "300 K": 0.84, "400 K": 0.916, "500 K": 0.96, "600 K": 0.987}}, "dielectric_response": {"method": "Perturbation theory in r²SCAN+rVV10 by our DFT code, on a shifted 2×2×2 mesh, with the ions' part from the harmonic modes at Γ. One soft mode can dominate that part in a cell.", "known_error": "These weren't themselves checked against measurements. In 356 oxide cells both constants were a median 2% above those of a method in VASP, whose static constant erred by about 25% against measured oxides. That one was 1.6 to 1.8 times too high for five of nine films with much La or Zr, and only 0.4 to 0.6 of the four highest measured constants, those of Nb₂O₅, SrTa₂O₆, LaLuO₃ and a bismuth borate.", "electronic_dielectric_constant": 2.75, "static_dielectric_constant": 9.19, "mean_born_charges_e": {"Al": 2.54, "O": -1.83, "Si": 3.11, "Sr": 2.42}}, "run_times": ["r²SCAN+rVV10 relaxation, perturbation theory with a field and Allen–Feldman sums in our DFT code (96 atoms): 392 s on 16 vCPUs (AMD EPYC)."]}